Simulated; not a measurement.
{"property": "XPS core-level shifts at a defect", "host": "silicon", "formula": "Si", "space_group": "Fd-3m", "defect": "Au on a site of Si next to an interstitial O", "symbol": "Au_Si–O_i(-1)", "charge": -1, "series": ["Core-level shifts of Au in silicon", "Core-level shifts of O in silicon", "Core-level shifts of the host's atoms around a guest on a site of Si next to an interstitial O in silicon"], "method": "Every value is calculated by DFT, and not measured, in the plane-wave PAW program VASP 6.6.1. The cell has 216 sites, on a lattice from r²SCAN in our DFT code, with one mean-value k-point, a cutoff of 410 eV and the PAW files Au, O and Si_GW. The start is the lowest state of this charge in an earlier search of many sites, shapes and spins, in r²SCAN and HSE06. Its relaxation is in the meta-GGA r²SCAN, as a closed shell. That state's bonds, charges and core levels are used to choose at most three atoms, within 5.5 Å of the defect. On that structure, r²SCAN, the screened hybrid HSE06 and the GGA PBEsol give each one's binding energy as the difference of two total energies (ΔSCF), without and with a whole core hole. Its electron leaves the cell, the valence electrons relax, and the atoms and the other core electrons are held. The hole has no spin, and there is no spin–orbit coupling. Such an energy holds a constant of the PAW file, so only its shift is given, from a reference in the same supercell. Our own code aligns each cell with the perfect one by its far atoms' core levels, and takes out the potential of a charged defect's images, as Kumagai and Oba's point charges (Phys. Rev. B 89, 195205) in the crystal's calculated static permittivity. The warm-ups start from neutral atoms' density, which in a charged cell draws a harmless warning from VASP's mixer (BRMIX).", "definitions": "A positive shift is to a higher binding energy. It's that between two peaks of one sample, with one Fermi level, in the limit of few defects. A defect that moves the Fermi level also moves all the peaks together, which isn't counted. A charged defect's own potential is counted, with no screening by free carriers or by a nearby defect of the other sign. The initial-state part is from the Kohn–Sham core level in the ground state, and the screening part is the rest, which is negative where the electrons screen the hole better than at the reference. The final state is the one that an SCF with a closed shell reached, and there are no satellites, widths or intensities. Few atoms lie beside a dilute defect, so a shift doesn't show that its peak could be seen. A small v is a vacancy.", "lab_check": "This method missed its lab check, whose mark was a mean miss of 25%. On 36 shifts of a host's atom with one or two known bonds changed, r²SCAN's mean miss was 0.63 eV, or 56% of the measured shifts' mean size (59% in HSE06 and 52% in PBEsol). Of the 34 that were measured at 0.3 eV or more, it gave 33 the right sign and 1 almost no shift, but it gave the smaller shift of Si–H in silicon the wrong sign. All are lines of O, C, Si, Ge or As, so no metal's line was checked, and none was measured at a lone defect in a bulk crystal. They are of the same bond at a surface, at an interface or in a film, where its strain, screening and charge differ. Our shift was too large in 13 of the 14 where our defect was charged (mostly O–H), and too small in 15 of the 22 where it was neutral. On 6 shifts between two forms of a guest, mostly in heavily doped or implanted samples, r²SCAN's mean miss was 2.55 eV (89%), with every sign right. Most of that miss is from two shifts in SiO₂ between forms of opposite charge, which it made about 2.5 times too large.", "known_error": "In our tests in r²SCAN, a cell about twice as large moved 35 shifts at 16 charged defects by a mean 0.02 eV (1.5% of their mean size) and at most 0.08, and 12 shifts at 6 neutral ones by a mean 0.04 eV (6%) and at most 0.15, at a deep defect in silicon. A cutoff of 600 eV with harder PAW files for the light elements moved 20 shifts by a mean 0.01 eV (0.7%). Like atoms' core levels in the perfect cells differ by up to 0.04 eV, and mostly by under 0.01, so a shift of under 0.1 eV means little. Searching 61 defects again, with three times the random moves, found a lower state at 7 of their 183 stable charges (4%).", "notes": ["Of the reference Au_Si(-1): In the search for starts, another spin was too close to this closed shell to tell which is lower.", "With one k-point, atoms that should be alike beside a deep defect in silicon can differ in their places and shifts, and the most shifted of them is the one given. ", "Au's PAW file holds its 5s and 5p shells frozen. It wasn't tested, but in our tests on gas molecules such files made W's and Pt's 4f shifts 31 and 4% larger than all-electron ΔSCF's in PySCF.", "In our tests on a few gas molecules, the frozen core of this PAW file for Si made Si 2p shifts about 10% larger than all-electron ΔSCF's in PySCF with bonds to F or Cl, and about 20% with bonds to O."], "lines": [{"line": "Au 4f", "atom": "Au1", "which": "the defect's own Au", "neighbours_in_r²SCAN": "4 Si at 2.36 to 2.39 Å and 1 O at 2.89 Å", "against": "the line of Au_Si(-1) in the same crystal", "note": "With the hole in the reference the far atoms feel only part of the charge that they do of a hole in the perfect crystal (69% in r²SCAN and 56% in PBEsol). So some charge may have fallen towards that hole, or another final state may lie close by, and this shift is less sure.", "shift_eV": {"r²SCAN": 0.14, "HSE06": 0.09, "PBEsol": 0.14}, "agreement_between_methods": "The three methods don't settle the sign, as at least one is within 0.1 eV of zero. They span 0.05 eV, or 41% of their mean size.", "parts_in_r²SCAN_eV": {"initial_state": 0.02, "screening": 0.12}, "alignment_and_images_included_in_r²SCAN_eV": 0.03, "reference_sites_in_r²SCAN": [{"neighbours": "4 Si at 2.38 to 2.39 Å"}]}, {"line": "O 1s", "atom": "O2", "which": "the defect's own O", "neighbours_in_r²SCAN": "2 Si at 1.62 to 1.63 Å", "against": "the line of O_i(0) in the same crystal", "shift_eV": {"r²SCAN": -0.2, "HSE06": -0.17, "PBEsol": -0.2}, "agreement_between_methods": "The three methods agree on the sign. They span 0.03 eV, or 16% of their mean size.", "parts_in_r²SCAN_eV": {"initial_state": -0.03, "screening": -0.17}, "alignment_and_images_included_in_r²SCAN_eV": -0.2, "reference_sites_in_r²SCAN": [{"neighbours": "2 Si at 1.61 Å"}]}, {"line": "Si 2p", "atom": "Si3", "which": "the Si whose bonds the defect changes most, or one of several such, which is on or near a site of its own, 1.6 Å from the nearest part of the defect", "neighbours_in_r²SCAN": "1 O at 1.62 Å, 2 Si at 2.33 Å and 1 Au at 2.39 Å", "against": "the line of Si in the perfect crystal", "note": "With the hole the lowest empty level lies only 0.15 eV in PBEsol above the highest filled one, at this k-point. So some charge may have fallen towards that hole, or another final state may lie close by, and this shift is less sure.", "shift_eV": {"r²SCAN": 0.52, "HSE06": 0.55, "PBEsol": 0.43}, "agreement_between_methods": "The three methods agree on the sign. They span 0.12 eV, or 24% of their mean size.", "parts_in_r²SCAN_eV": {"initial_state": 0.48, "screening": 0.04}, "alignment_and_images_included_in_r²SCAN_eV": -0.18, "reference_sites_in_r²SCAN": [{"neighbours": "4 Si at 2.36 Å"}]}], "structure_in_r²SCAN": {"shape": "One Au lies on a 4-fold site of Si, with 4 Si at 2.36 to 2.39 Å and 1 O at 2.89 Å. One O lies between the sites, with 2 Si at 1.62 to 1.63 Å. Those two atoms are 2.89 Å apart. Of the host's other atoms, these have drawn apart: Si–Si from 2.36 to 3.23 Å.", "largest_force_eV_per_Å": 0.02, "triplet_above_the_closed_shell_at_this_structure_and_k_point_eV": 0.52, "nearest_and_most_shifted_atoms": {"columns": "atom, x, y and z (Å from the defect's middle), and initial-state shift (eV; Au 4f, O 1s and Si 2p) from its own site in the perfect crystal, or for one of the defect's own atoms from its reference", "rows": ["Au1 -0.999 0.987 -0.334 +0.02", "O2 0.999 -0.987 0.334 -0.03", "Si3 0.142 -0.150 1.429 +0.48", "Si4 1.994 -1.993 -0.467 +0.20", "Si5 -2.170 2.185 1.325 -0.13", "Si6 -2.242 -0.582 -1.626 -0.85", "Si7 0.570 2.246 -1.620 -0.82", "Si8 1.821 0.992 2.582 -0.37", "Si9 3.303 -0.511 -1.703 -0.42", "Si10 -0.991 -1.826 2.583 -0.40", "Si11 0.511 -3.302 -1.703 -0.41", "Si12 3.249 -3.250 1.081 -0.26", "Si13 -3.488 3.489 -0.200 -0.10", "Si14 -3.573 0.798 -2.977 -0.36", "Si15 -0.802 3.574 -2.976 -0.37", "Si16 -3.608 -1.890 -0.279 -0.45", "Si17 1.888 3.608 -0.275 -0.45"]}, "references": {"Au_Si(-1)": "One Au lies on a 4-fold site of Si, with 4 Si at 2.38 to 2.39 Å.", "O_i(0)": "One O lies between the sites, with 2 Si at 1.61 Å. Of the host's other atoms, these have drawn apart: Si–Si from 2.36 to 3.21 Å."}, "primitive_cell_Å": ["0.0000 2.7221 -2.7221", "-2.7221 -2.7221 0.0000", "0.0000 2.7221 2.7221"], "supercell_matrix": [[-3, -6, -3], [-3, 0, 3], [-3, 0, -3]], "nearest_image_Å": 16.3}, "run_times": ["r²SCAN relaxation in VASP, with core levels and a triplet's single point, 2 runs (216 to 217 atoms): 1,538 to 2,239 s each on 16 vCPUs (AMD EPYC).", "r²SCAN relaxation of the perfect cell in VASP, with core levels and Bader charges (216 atoms): 645 s on 16 vCPUs (AMD EPYC).", "r²SCAN relaxation in VASP, with core levels, a triplet's single point and Bader charges (217 atoms): 2,161 s on 16 vCPUs (AMD EPYC).", "r²SCAN single point in VASP, and its Bader charges in critic2 (216 atoms): 600 s on 16 vCPUs (AMD EPYC).", "r²SCAN single points without a core hole and with each, in VASP, from a semilocal warm-up, 4 runs (216 to 217 atoms): 715 to 2,827 s each on 16 vCPUs (AMD EPYC, Intel Xeon).", "HSE06 single point without a core hole, in VASP, from a semilocal warm-up, 4 runs (216 to 217 atoms): 1,094 to 2,387 s each on 16 vCPUs (AMD EPYC).", "HSE06 single point with a core hole, in VASP, from a semilocal warm-up, 6 runs (216 to 217 atoms): 1,202 to 2,234 s each on 16 vCPUs (AMD EPYC, Intel Xeon).", "PBEsol single points without a core hole and with each, in VASP, from a semilocal warm-up, 4 runs (216 to 217 atoms): 415 to 1,821 s each on 16 vCPUs (AMD EPYC).", "PBEsol single point without a core hole, in VASP, from a semilocal warm-up (216 atoms): 205 s on 16 vCPUs (AMD EPYC)."]}